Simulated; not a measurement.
{"formula": "Mg3Ag4Sn2", "space_group": "C2/m", "property": "Mössbauer parameters", "of": {"nucleus": "119Sn"}, "method": {"name": "r²SCAN", "program": "dft", "known_error": "In our tests its isomer shifts missed 27 measured ones by 0.12 mm/s on average, and its splittings were typically a quarter off, and too large for tin(II)."}, "notes": ["The parameters are for atoms at rest. Velocities are for the γ ray of 23.87 keV. The splitting has the sign of eQVzz, for the excited level's tabulated quadrupole moment Q of −132 mb (Stone, IAEA, INDC(NDS)-0833, 2021).", "The isomer shift is against CaSnO₃ or SnO₂, from the density at the nucleus by a straight line that is fitted to the measured shifts of 27 sites. How well it ranks similar crystals hasn't been tested.", "Spin–orbit coupling is left out, which can move the gradients at and beside Sn. In our tests it moved some heavy elements' by next to nothing, and Bi's in Bi₂Se₃ by over half."], "structure": {"cell": {"a": 9.324, "b": 4.564, "c": 8.926, "beta": 93.39}, "sites": [["Mg", "2a", 0, 0, 0], ["Mg", "4i", 0.3579, 0, 0.5657], ["Ag", "4i", 0.0783, 0, 0.6309], ["Ag", "4i", 0.2905, 0, 0.8889], ["Sn", "4i", 0.4035, 0, 0.1925]], "relaxed_in": "r²SCAN", "starting_structure": "a calculated one from the Alexandria database"}, "values": {"sites": {"Sn": {"isomer_shift_mm_per_s": 1.97, "quadrupole_splitting_mm_per_s": -0.93, "Vzz_1e21_V_per_m2": 10.9, "asymmetry": 0.43, "Vzz_axis": "at 69° to its shortest bond (to Ag)"}}}, "ground_state": {"method": "r²SCAN", "program": "dft", "energy_above_hull_meV_per_atom": 105, "magnetic_order": "none"}, "notes_on_the_results": {"notes": ["By Löwdin's projections, Sn's valence shell holds 1.69 s and 3.75 p electrons, of which the p orbital along the axis of Vzz holds 1.15 electrons, and the two across it 1.30 each on average. These counts move charge from anions to cations, so they compare only between sites with like neighbours, and to about 0.03 electron. In our tests an imbalance of under 0.2 electron followed the gradient poorly. In a few test crystals an s electron was worth about +3.6 mm/s of shift, and a p electron −0.4."]}, "run_times": {"this_property": ["r²SCAN single point with electric field gradients, 2 runs (9 atoms): 28 s (2,160 k-points) and 30 s (1,080 k-points) on 16 vCPUs.", "r²SCAN single point (9 atoms, 540 k-points): 29 s on 16 vCPUs (Intel Xeon).", "Together these used 23 vCPU-minutes."]}}